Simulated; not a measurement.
{"formula": "K2MoO4", "space_group": "C2/m", "property": "surface energy and band edges", "of": {"face": "(2 0 -1)", "termination": "K, with O at 0.87 Å beneath it as cut"}, "method": {"name": "r²SCAN on a slab, with HSE06 for the band edges that are marked so", "program": "dft", "known_error": "In our tests on ten faces, ionisation energies were on average 0.4 eV off in HSE06 and 0.8 in r²SCAN, and up to 1.1 and 1.7 too low (MgO), and seven faces' affinities 0.3 and 0.4 eV off on average, and up to 0.9 and 1.2; the surface energy is untested."}, "notes": ["The cut breaks 17.9 K–O (2.75 to 2.91 Å) bonds per nm², for the two new faces together.", "The slab is bare and stoichiometric. A learned potential (PET-OMat) chose its cut and starting positions, from which r²SCAN relaxed it, with its middle held. A reconstruction may have been missed.", "The remaining notes are on the crystal's structure and ground state.", "In a wide-gap oxide of Ti, V, Nb, Ta, Mo or W, the gap in r²SCAN is typically 0 to 15% below the measured edge of absorption, by our tests."], "values": {"surface_energy_J_per_m2": 0.25, "ionisation_energy_eV": 5.1, "electron_affinity_eV": 0.31, "ionisation_energy_hse06_eV": 5.84, "electron_affinity_hse06_eV": -0.03, "tensile_surface_stress_averaged_over_directions_N_per_m": 0.2, "outer_atoms_move_out_from_slab_middle_A": {"K": -0.18}}, "structure": {"cell": {"a": 12.344, "b": 6.052, "c": 7.513, "beta": 115.57}, "sites": [["K", "4i", 0.01, 0, 0.2352], ["K", "4i", 0.3443, 0, 0.2521], ["Mo", "4i", 0.3246, 0, 0.7751], ["O", "4i", 0.1682, 0, 0.6188], ["O", "4i", 0.4122, 0, 0.6405], ["O", "8j", 0.1422, 0.2616, 0.0746]], "relaxed_in": "r²SCAN", "starting_structure": "a measured one from the Crystallography Open Database", "slab": {"atoms": 42, "thickness_A": 17.0, "surface_cell": {"a": 6.05, "b": 7.98, "gamma": 67.7}}}, "ground_state": {"method": "r²SCAN", "program": "dft", "energy_above_hull_meV_per_atom": 0, "magnetic_order": "none"}, "run_times": {"this_property": ["The learned potential PET-OMat, first guess at the structure, which DFT may not use (14 atoms): 8 s on 4 vCPUs (AMD EPYC).", "The learned potential PET-OMat, screening and relaxations of candidate slabs, 3 runs (at most 128 atoms): from 87 s (1 face) to 12 min (16 faces) on 16 vCPUs, summing to 15 min.", "r²SCAN relaxation in a fixed cell, 2 runs (28 atoms, 9 k-points, cell with vacuum): 52 s (6 steps) and 61 s (4 steps) on 4 vCPUs (Intel Xeon).", "r²SCAN relaxation in a fixed cell, 6 runs (9 k-points, cell with vacuum): from 13 s (28 atoms, 4 steps) to 26 s (42 atoms, 6 steps) on 16 vCPUs (Intel Xeon), summing to 2.0 min.", "r²SCAN single point, 10 runs: from 9 s (14 atoms, 60 k-points) to 33 s (28 atoms, 12 k-points, cell with vacuum) on 4 vCPUs, summing to 3.5 min.", "r²SCAN single point, 5 runs (cell with vacuum): from 16 s to 31 s (both of those: 42 atoms, 16 k-points) on 16 vCPUs (Intel Xeon), summing to 2.1 min.", "r²SCAN single point with band energies, 4 runs (42 atoms, cell with vacuum): from 27 s to 49 s (both of those: 16 k-points, bands at 13 k-points) on 16 vCPUs (Intel Xeon), summing to 2.6 min.", "r²SCAN single point with band energies, 2 runs (14 atoms, bands at 1 k-point): 11 s (3×3×3 k-mesh) and 13 s (30 k-points) on 4 vCPUs (Intel Xeon).", "HSE06 single point with band energies (14 atoms, 3×3×3 k-mesh, bands at 5 k-points): 10 s on 16 vCPUs (Intel Xeon).", "HSE06 single point, 4 runs (28 atoms, 4 k-points, cell with vacuum): 24 to 31 s each on 16 vCPUs (Intel Xeon), summing to 1.8 min.", "Together these used 6.8 vCPU-hours.", "These runs were for 4 cuts of its faces together."]}}